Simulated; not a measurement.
{"series": "Capture at the levels of O_i–O_i in α-quartz SiO₂", "what_changes": "the charge", "about": "These values are gathered from the members' own records, and the series may have further members that aren't given here. A pair of members is compared in the methods that have both. The methods disagree on it if two put it in opposite orders, each by more than any stated margin, and it's otherwise too close to tell if one is within that margin. Signs are counted likewise. A percentage is null where the mean size is within the margin. Agreement between methods doesn't show that they're right.", "quantities": [{"quantity": "the level above the valence band, in eV", "methods_and_checks": ["DFT, in supercells of 120 to 224 sites, with the screened hybrid HSE06, r²SCAN with 1/ε∞ of exact exchange (DD-r²SCAN), the middle-range hybrid HISS and plain r²SCAN. Each has its own band edges and its own curves, along the line between the two charges' minima. A small v is a vacancy. HSE06's levels passed their lab check, missing 55 measured ones, mostly in Si, Ge and GaN, by 0.13 eV on average (10% of the gap), while HISS's and r²SCAN's failed it. HSE06's differences within a host missed by 0.14 eV, nearly their own mean size, its only three in oxides were about 0.4 eV too shallow, and no gate oxide or silicon nitride was checked."], "members": [{"member": "(+1/0)", "note": "Its own record has further notes.", "HISS": 1.08, "r²SCAN": 0.34}, {"member": "(0/-1)", "note": "Its own record has further notes.", "HSE06": 4.27, "HISS": 5.06, "r²SCAN": 3.42}, {"member": "(-1/-2)", "note": "Its own record has further notes.", "HSE06": 5.23, "DD-r²SCAN": 7.06, "HISS": 5.97, "r²SCAN": 4.31}, {"member": "(-2/-3)", "note": "Its own record has further notes.", "HSE06": 7.0, "HISS": 7.86, "r²SCAN": 5.85}]}, {"quantity": "the mean of the two charges' relaxation energies, in eV", "methods_and_checks": ["DFT, in supercells of 120 to 224 sites, with the screened hybrid HSE06, r²SCAN with 1/ε∞ of exact exchange (DD-r²SCAN), the middle-range hybrid HISS and plain r²SCAN. Each has its own band edges and its own curves, along the line between the two charges' minima. A small v is a vacancy. These missed their lab check: 20 in HSE06, mostly in GaN, were too large by 0.17 eV on average (53% of their mean), as an offset and not a factor, though changes within a host were good to 28%."], "members": [{"member": "(+1/0)", "note": "Its own record has further notes. HSE06's, HISS's and r²SCAN's rest on an extended curve.", "HSE06": 1.55, "HISS": 1.67}, {"member": "(0/-1)", "note": "Its own record has further notes.", "HSE06": 2.7, "HISS": 2.82, "r²SCAN": 2.43}, {"member": "(-1/-2)", "note": "Its own record has further notes.", "HSE06": 2.01, "DD-r²SCAN": 2.22, "HISS": 2.17, "r²SCAN": 1.89}, {"member": "(-2/-3)", "note": "Its own record has further notes. HSE06's, HISS's and r²SCAN's rest on an extended curve.", "HSE06": 4.18, "HISS": 4.75, "r²SCAN": 3.52}]}, {"quantity": "the classical barrier to capturing an electron, in eV, where the level is in the gap and the curves give one under 2.5", "methods_and_checks": ["DFT, in supercells of 120 to 224 sites, with the screened hybrid HSE06, r²SCAN with 1/ε∞ of exact exchange (DD-r²SCAN), the middle-range hybrid HISS and plain r²SCAN. Each has its own band edges and its own curves, along the line between the two charges' minima. A small v is a vacancy. These missed their lab check: half of 16 in HSE06 were 0.12 to 2.3 eV where the measured activation energy is under 0.09, so a high one doesn't show that the real capture is slow."], "members": [{"member": "(+1/0)", "note": "Its own record has further notes. HSE06's is not found, as the level stops moving."}, {"member": "(0/-1)", "note": "Its own record has further notes."}, {"member": "(-1/-2)", "note": "Its own record has further notes.", "HSE06": 0.03, "HISS": 0.06, "r²SCAN": 0.01}, {"member": "(-2/-3)", "note": "Its own record has further notes."}]}, {"quantity": "the classical barrier to capturing a hole, in eV, where the level is in the gap and the curves give one under 2.5", "methods_and_checks": ["DFT, in supercells of 120 to 224 sites, with the screened hybrid HSE06, r²SCAN with 1/ε∞ of exact exchange (DD-r²SCAN), the middle-range hybrid HISS and plain r²SCAN. Each has its own band edges and its own curves, along the line between the two charges' minima. A small v is a vacancy. These missed their lab check: half of 16 in HSE06 were 0.12 to 2.3 eV where the measured activation energy is under 0.09, so a high one doesn't show that the real capture is slow."], "members": [{"member": "(+1/0)", "note": "Its own record has further notes. HSE06's and r²SCAN's rest on an extended curve.", "HISS": 0.09}, {"member": "(0/-1)", "note": "Its own record has further notes. HSE06's is not found, as the level stops moving. HISS's rests on an extended curve."}, {"member": "(-1/-2)", "note": "Its own record has further notes. HSE06's and r²SCAN's rest on an extended curve."}, {"member": "(-2/-3)", "note": "Its own record has further notes. HSE06's is not found, as the level stops moving."}]}]}